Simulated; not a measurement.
{"formula": "SrYO(BO3)", "space_group": "Pnma", "property": "band gap under pressure", "method": {"name": "r²SCAN, from cells of slightly less and more volume with the shape and atoms relaxed, at 0 K", "program": "dft", "known_error": "In our tests of r²SCAN on nine mostly stiff crystals without moments, the gap's dE/d ln V was on average 1.0 eV from the measured one and its dE/dP 7 meV per GPa, though a soft crystal's error per GPa can be many times that."}, "notes": ["The remaining notes are on the crystal's structure and ground state.", "The gap in r²SCAN is typically 20 to 30% too narrow, by our tests."], "caution": "Some of these results are doubtful; see the notes after them.", "structure": {"cell": {"a": 10.925, "b": 3.643, "c": 9.628}, "sites": [["Sr", "4c", 0.0843, 0.25, 0.1561], ["Y", "4c", 0.1097, 0.25, 0.5828], ["B", "4c", 0.2059, 0.25, 0.8645], ["O", "4c", 0.0019, 0.25, 0.3855], ["O", "4c", 0.0786, 0.25, 0.8605], ["O", "4c", 0.2655, 0.25, 0.9907], ["O", "4c", 0.2701, 0.25, 0.7406]], "relaxed_in": "r²SCAN", "starting_structure": "a guess, made by putting other elements into another crystal's structure, and relaxing or resizing it with learned potentials"}, "values": {"gap_slope_with_pressure_meV_per_GPa": 43.0, "gap_slope_with_log_volume_eV": -4.36, "least_direct_gap_slope_with_log_volume_eV": null, "hydrostatic_bulk_modulus_GPa": 101}, "ground_state": {"method": "r²SCAN", "program": "dft", "energy_above_hull_meV_per_atom": 0, "band_gap_eV": 4.8, "magnetic_order": "none"}, "notes_on_the_results": {"notes": ["With 2% less and more volume (steps of 0.02 in ln V), and the shape and atoms relaxed, the pressure changes by +2.12 and −1.94 GPa, which is a bulk modulus of 101 GPa. Each 1% of volume changes a by 0.21%, b by 0.42% and c by 0.37%.", "The r²SCAN gap changes by +84 meV when squeezed and by −91 meV when stretched, so dE/d ln V is −4.36 eV and dE/dP is 43.0 meV per GPa.", "The least direct gap changes by +81 meV when squeezed and by −92 meV when stretched. Those make no single slope. The squeezed side alone gives a dE/d ln V of −4.07 eV and the stretched side −4.62, and neither counts as a result."]}, "run_times": {"this_property": ["r²SCAN relaxation in a fixed cell, 6 runs (28 atoms, 96 k-points): from 16 s (1 step) to 28 s (6 steps) on 16 vCPUs, summing to 2.2 min.", "r²SCAN single point with band energies, 3 runs (28 atoms, bands at 37 k-points): from 11 s (32 k-points) to 13 s (24 k-points) on 16 vCPUs (AMD EPYC), summing to 35 s.", "Together these used 45 vCPU-minutes."]}}